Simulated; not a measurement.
{"formula": "MoOCl2", "space_group": "C2/m", "property": "relaxed structure and ground state", "method": {"name": "r²SCAN+D4", "program": "dft", "in_general": "The crystal is relaxed with density functional theory in a plane-wave PAW code, using r²SCAN+D4, with spin. That is r²SCAN, a meta-GGA functional, with the D4 correction for dispersion forces. DFT starts from a learned potential's guess (PET-MAD or PET-OMat) where that lies near the starting structure, and from the starting structure too where the guess goes far. A few collinear magnetic orders are tried wherever a moment survives, and the relaxation keeps the starting symmetry unless such an order lowers it. All this is at 0 K, for perfectly ordered crystals, without zero-point energy, spin–orbit coupling or a Hubbard U. D4 adds an attraction between pairs of atoms, whose strength goes by their elements, their numbers of neighbours and their estimated charges, and a term for triples. For many elements the pairs' strength can change abruptly with the number of neighbours, which put steps of up to 40 meV per atom in the energies of their measured crystals as we scaled the cells. Such steps turned up with Be, Na, Mg, K, Ca, Cr, Mn, Fe, Co, Ni, Rb, Sr, Tc, Ru, Pd, In, Sn, Cs, Ba, Eu, Re, Os, Tl and Pb, though seldom with some of them. Smaller ones, of up to about 7 meV per atom, also turned up with some of the other elements, most often Mo and W.", "caveats": ["The ground state's runs didn't search the filling of the open d or f shell, so a state of lower energy, perhaps with a gap, may have been missed."]}, "structure": {"cell": {"a": 13.01, "b": 3.757, "c": 6.527, "beta": 105.42}, "sites": [["Mo", "4i", -0.0003, 0, 0.2133], ["O", "4i", 0.4996, 0, 0.2183], ["Cl", "4i", 0.1302, 0, 0.5683], ["Cl", "4i", 0.1545, 0, 0.0831]], "relaxed_in": "r²SCAN+D4", "starting_structure": "a calculated one from the Open Quantum Materials Database", "before_relaxation": {"space_group": "C2/m", "cell": {"a": 13.663, "b": 3.795, "c": 6.541, "beta": 105.26}, "sites": [["Mo", "4i", 0, 0, 0.2125], ["O", "4i", 0.4999, 0, 0.2186], ["Cl", "4i", 0.1245, 0, 0.5682], ["Cl", "4i", 0.1484, 0, 0.0819]]}}, "values": {"volume_Å3_per_atom": 19.22, "density_g_per_cm3": 3.95, "formation_energy_eV_per_atom": -1.561, "band_gap_eV": 0.0, "magnetic_order": "antiferromagnetic", "net_spin_moment_μB_per_formula_unit": 0.0, "largest_atomic_spin_moment_μB": 0.35}, "notes_on_the_results": {"notes": ["Relaxed MoOCl₂: space group C2/m, 8 atoms in the primitive cell, 19.22 Å³ per atom, 3.95 g/cm³", "Neighbours: Mo has 2 O at 1.88 Å (178° apart), 4 Cl (2 at 2.39 and 2 at 2.48 Å) and 1 Mo at 2.79 Å [MoO₂Cl₄ octahedron, angles 82 to 109°]. O has 2 Mo at 1.88 Å (178° apart). Cl1 has 2 Mo at 2.48 Å (98° apart). Cl2 has 2 Mo at 2.39 Å (71° apart).", "The strongest bonds, judged by their lengths, form layers, and the shortest contact between those is Cl–Cl at 3.51 Å.", "Formation energy: −1.561 eV per atom, from bcc Mo (space group Im-3m), O₂ molecules and Cl₂ molecules.", "Magnetism: antiferromagnetic, with no net moment. Spins are opposed in all of the Mo–Mo pairs at 2.79 Å and in none at 3.74 Å. The spins form (001) layers 2.7 to 3.6 Å apart, two up and two down. The pairs that O bridges at over 140° are Mo–O–Mo at 3.76 Å (178°), all parallel. The moments within atomic spheres, whose radii are about 0.4 of each atom's shortest bond and so grow with it, are Mo ±0.35 μB.", "This is the lowest state found from 13 collinear starts. On the structure relaxed from parallel spins, rougher runs with fewer k-points give the states these energies in meV per Mo, by the share of Mo–Mo pairs that are opposed: all at 2.79 Å, 1/3 at 3.75 Å and none at 6.62 Å (0.2 μB on Mo), −4.4; this order (all at 2.79 Å, none at 3.75 Å and all at 6.62 Å), −1.3; all at 2.79 Å, none at 3.75 Å and none at 6.62 Å (0.2 μB on Mo), −1.0; parallel (0.2 μB on Mo), 0. With each relaxed and with the full k-points, this state lies 4.2 meV per Mo below parallel spins. The order that is lowest in the list ends 1.3 meV per Mo above this one. The list leaves out further states, from +7.4 up.", "Band gap (r²SCAN+D4): none, so it is a metal. The density of states at the Fermi level, averaged over about 0.1 eV, is 0.28 per eV per atom."]}, "run_times": {"this_calculation": ["The learned potential PET-MAD, first guess at the structure, which DFT may not use (8 atoms): 11 s on 4 vCPUs (AMD EPYC).", "r²SCAN+D4 single point, 6 runs (8 atoms): from 8 s (135 k-points, light settings) to 70 s (128 k-points, spin-polarised, light settings) on 4 vCPUs (Intel Xeon), summing to 3.4 min.", "r²SCAN+D4 single point, 10 runs (16 atoms, 64 k-points, spin-polarised, light settings): 14 s to 1.9 min each on 16 vCPUs, summing to 7.3 min.", "r²SCAN+D4 relaxation, 15 runs: from 31 s (8 atoms, 240 k-points, 8 steps) to 4.8 min (8 atoms, 640 k-points, spin-polarised, 7 steps) on 16 vCPUs, summing to 28 min.", "r²SCAN+D4 single point with band energies (16 atoms, 320 k-points, bands at 232 k-points, spin-polarised): 62 s on 16 vCPUs (AMD EPYC).", "Together these used 9.8 vCPU-hours."]}}